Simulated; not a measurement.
{"formula": "EuTe", "space_group": "Fm-3m", "property": "a calculation that gave no result", "of": "the electronic and static permittivities, Born charges and optical vibrations at Γ", "method": {"name": "the dielectric response, starting from the crystal as relaxed in HSE06", "program": "our DFT code", "in_general": "Perturbation theory gives the electronic permittivity and, except in most magnets, the Born charges. Where it can't take the ground state's functional, another stands in. Harmonic vibrations give the ions' part. Against measurements, r²SCAN's electronic permittivity was typically 5% off (HSE06's 2%), at worst 31% high or 66% low, and the top frequency 3%. Across 120 crystals, r²SCAN's static permittivity was typically 4% off below 20, and 21% above. Our DFT code gives the electrons' response and force constants. A repeat uses VASP. Our own scripts take slopes where runs give only forces or Berry phases, impose symmetry and sum rules, find the modes, and apply Gonze and Lee's formulas."}, "notes": ["Its times may leave out other runs that it had begun."], "structure": {"cell": {"a": 6.634}, "sites": [["Eu", "4a", 0, 0, 0], ["Te", "4b", 0.5, 0.5, 0.5]], "relaxed_in": "HSE06", "starting_structure": "a measured one from the Crystallography Open Database"}, "notes_on_the_results": {"notes": ["The electrons, or their response, did not reach self-consistency."]}, "run_times": {"this_calculation": ["Our DFT code, HSE06 DFPT Γ-point phonons with their ground state (4 atoms, 108 k-points, spin-polarised): 4.4 min on 32 vCPUs (AMD EPYC).", "Our DFT code, HSE06 single point (4 atoms, 64 k-points, spin-polarised): 52 s on 16 vCPUs (Intel Xeon).", "Our DFT code, HSE06 DFPT permittivity and Born charges with their ground state, with its SCF unconverged, 2 runs (4 atoms, 64 k-points, spin-polarised): 19 to 20 s each on 32 vCPUs (Intel Xeon).", "Together these used 2.9 vCPU-hours."]}}